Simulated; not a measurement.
{"formula": "Pd5Ag2Zn", "space_group": "I4/mmm", "property": "plasma frequency and Fermi velocity", "method": {"name": "r²SCAN", "program": "The DFT code and BoltzTraP2 26.3.1", "known_error": "In our tests on 28 metals, its plasma frequencies missed the measured ones by 13% in the median and were mostly too high, most of all in the magnets Fe and FeSn, at 1.7 and 2.6 times the measured."}, "notes": ["BoltzTraP2 interpolated the bands from 1063 irreducible k-points. The sums over the Fermi surface are at 300 K, without spin–orbit coupling. The plasma frequency is Drude's, unscreened. All electrons are taken to have one mean free path λ, which isn't calculated. Correlations that make electrons heavier are left out."], "values": {"plasma_frequency_eV": 5.03, "rms_fermi_velocity_1e5_m_per_s": 4.75, "resistivity_times_mean_free_path_1e-16_ohm_m2": 10.5, "lowest_plasma_frequency_eV": 4.94, "highest_plasma_frequency_eV": 5.08, "resistivity_times_mean_free_path_along_best_axis_1e-16_ohm_m2": 9.9, "resistivity_times_mean_free_path_along_worst_axis_1e-16_ohm_m2": 11.8}, "structure": {"cell": {"a": 5.633, "c": 7.692}, "sites": [["Pd", "2a", 0, 0, 0], ["Pd", "8f", 0.25, 0.25, 0.25], ["Ag", "4c", 0, 0.5, 0], ["Zn", "2b", 0, 0, 0.5]], "relaxed_in": "r²SCAN", "starting_structure": "a calculated one from the Alexandria database"}, "ground_state": {"method": "r²SCAN", "program": "dft", "energy_above_hull_meV_per_atom": 53, "magnetic_order": "none"}, "notes_on_the_results": {"notes": ["The plasma frequency is 5.08 eV in the ab plane and 4.94 along c, with a root mean square of 5.03. On their own k-mesh, these sums have 0.66 states per eV and atom at the Fermi level.", "The resistivity times λ is 9.90 × 10⁻¹⁶ Ω m² in the ab plane and 11.8 along c, with a harmonic mean of 10.5."]}, "run_times": {"this_property": ["r²SCAN single point with band energies, 2 runs (8 atoms, 7×7×7 k-mesh): 26 s (bands at 66 k-points) and 41 s (bands at 163 k-points) on 4 vCPUs (Intel Xeon).", "r²SCAN single point with band energies, 5 runs (8 atoms, 7×7×7 k-mesh): from 11 s (bands at 320 k-points) to 36 s (bands at 1,063 k-points) on 16 vCPUs (Intel Xeon), summing to 1.8 min.", "BoltzTraP2, band interpolation and Boltzmann transport, 4 runs (8 atoms, 7 bands): from 10 s (66 irreducible k-points) to 18 s (1,063 irreducible k-points) on 4 vCPUs (Intel Xeon), summing to 51 s.", "Together these used 36 vCPU-minutes."]}}